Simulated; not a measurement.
{"formula": "Ag2MgSiSe4", "space_group": "I-42m", "property": "band gap under pressure", "method": {"name": "r²SCAN+rVV10, from cells of slightly less and more volume with the shape and atoms relaxed, at 0 K", "program": "dft", "known_error": "In our tests of r²SCAN on nine mostly stiff crystals without moments, the gap's dE/d ln V was on average 1.0 eV from the measured one and its dE/dP 7 meV per GPa, though a soft crystal's error per GPa can be many times that."}, "notes": ["The remaining notes are on the crystal's structure and ground state.", "r²SCAN+rVV10 puts Cu's and Ag's filled d levels too high, so such a compound's gap is typically 0.6 to 1.1 eV too narrow, and can close."], "structure": {"cell": {"a": 5.743, "c": 12.034}, "sites": [["Ag", "4d", 0, 0.5, 0.25], ["Mg", "2a", 0, 0, 0], ["Si", "2b", 0, 0, 0.5], ["Se", "8i", 0.2267, 0.2267, 0.3874]], "relaxed_in": "r²SCAN+rVV10", "starting_structure": "a calculated one, made by putting other elements into a structure from the Materials Project or the Crystallography Open Database and relaxing it with the learned potential PET-OMat"}, "values": {"gap_slope_with_pressure_meV_per_GPa": 54.8, "gap_slope_with_log_volume_eV": -3.12, "least_direct_gap_slope_with_log_volume_eV": -2.62, "hydrostatic_bulk_modulus_GPa": 56.9}, "ground_state": {"method": "r²SCAN+rVV10", "program": "dft", "energy_above_hull_meV_per_atom": 55, "band_gap_eV": 1.24, "magnetic_order": "none"}, "notes_on_the_results": {"notes": ["With 2% less and more volume (steps of 0.02 in ln V), and the shape and atoms relaxed, the pressure changes by +1.19 and −1.08 GPa, which is a bulk modulus of 56.9 GPa. Each 1% of volume changes a by 0.35% and c by 0.31%.", "The r²SCAN+rVV10 gap changes by +63 meV when squeezed and by −61 meV when stretched, so dE/d ln V is −3.12 eV and dE/dP is 54.8 meV per GPa.", "The least direct gap changes by +53 meV when squeezed and by −52 meV when stretched, so its dE/d ln V is −2.62 eV and its dE/dP is 46.1 meV per GPa."]}, "run_times": {"this_property": ["r²SCAN+rVV10 relaxation in a fixed cell, 5 runs (8 atoms, 200 k-points): from 7 s (1 step) to 18 s (3 steps) on 16 vCPUs (AMD EPYC), summing to 51 s.", "r²SCAN+rVV10 single point with band energies, 3 runs (8 atoms, 75 k-points, bands at 38 k-points): 13 to 16 s each on 4 vCPUs (AMD EPYC), summing to 44 s.", "Together these used 17 vCPU-minutes."]}}